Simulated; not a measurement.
{"material": "amorphous SiO₂/largely crystalline HfO₂ with an oxide layer of 75% Al and 25% Y", "family": "dipole layers between amorphous silica and largely crystalline hafnia", "design": {"dopant": "Al", "codopant": "Y", "share": 25}, "added_cations_1e14_per_cm2": {"Al": 5.44, "Y": 1.81}, "method": "Learned potentials made this structure. NEP89 quenched the two films, and PET-MAD relaxed them, and then, with every mass set to 25 u, melted the middle of the stack at 5000 K, held it at 3200 K for 4.5 ps, cooled it to 1400 K in 9 ps and then to 100 K, and relaxed it. r²SCAN at 500 eV (PAW, Γ point, dipole correction) then relaxed it for up to 12 steps, towards 0.12 eV/Å. Atoms tagged 0 stayed where the potentials put them, and those tagged 2 moved as one body. The undoped stacks' and crystalline oxides' values were calculated beforehand in the DFT code, with the same PAW files. A threshold shift is the vacuum step of a blank, which is the same stack with a layer of HfO₂, less this stack's.", "check_against_measurements": "This method missed its check: for six elements, differences between mean shifts were 0.32 V off, where 0.25 was allowed and predicting no change gives 0.44. That supports a large change's direction, and not its size. The other quantities are unchecked. Measured with Al alone, in other stacks: +40 mV for each 10¹⁴/cm² (Suarez-Segovia et al., IEEE Electron Device Letters), and +0.12 V for 0.56 nm of its oxide (Zheng et al., IEEE Transactions on Electron Devices, 2022). Measured with Y alone, in other stacks: −0.14 V for 0.1 nm of its oxide, and −0.22 V for 0.7 nm (Zheng et al., IEEE Transactions on Electron Devices, 2022).", "limits": "There is no silicon channel, gate metal or fixed charge, and the layer was put at the interface by hand. The potentials have no explicit long-range electrostatics. PET-MAD's energies favour large dipoles more than r²SCAN's do, so it probably exaggerates differences between layers. The slab's free faces can set its gap. The melt's height is fixed by an assumed volume for each oxide, which the added thickness mostly repeats.", "note": "This is one small glass. Its step scatters from glass to glass by 0.6 to 1.2 V, depending on the layer, so only the mean of many is a prediction. A state's shares are as the DFT code divides it among the atoms, and another division would give other shares.", "zero_of_the_shifts": "The blank only adds HfO₂ to HfO₂, which should shift nothing, yet its vacuum step lies 0.26 ± 0.05 V from that of the stack with no layer, for an unknown cause. So the zero of these shifts is unsure by about that much, and those from the blank were mostly more negative than the measured ones. This layer's mean shift is negative from the blank and positive from the stack with no layer, so the calculation doesn't show which way it moves a threshold.", "threshold_shift_of_all_cells_V": {"mean": -0.074, "standard_error": 0.081, "cells": 128, "mean_from_the_stack_with_no_layer": 0.19}, "r2SCAN": {"vacuum_step_hafnia_less_silica_eV": -1.127, "slab_gap_eV": 4.541, "highest_filled_state_shares": {"O": 0.96, "Si": 0.0, "Hf": 0.04, "Al": 0.0, "Y": 0.0}, "lowest_empty_state_shares": {"O": 0.4, "Si": 0.0, "Hf": 0.6, "Al": 0.0, "Y": 0.0}, "threshold_shift_V": -0.255, "largest_force_left_eV_per_angstrom": 0.083, "dopants": {"Al": {"effective_coordination_number": 4.19, "oxygen_bond_angstrom": 1.807, "share_of_its_oxygens_on_Si": 0.39, "share_of_its_oxygens_on_Hf": 0.44}, "Y": {"effective_coordination_number": 4.18, "oxygen_bond_angstrom": 2.237, "share_of_its_oxygens_on_Si": 0.38, "share_of_its_oxygens_on_Hf": 0.5}}, "Si_O_Si_bridges": 43, "oxygens_on_one_Si": 10, "O_O_bonds": 0}, "structure_from_the_learned_potentials": {"cell_angstrom": [10.5, 10.5, 29.0], "elements": "O O O O O O O O Si O Si O O O Si O Si O O Si O Si O O Si Si Si O O O Si O O O Si O Si O O O Si O O O O O O O O Si Si Si Si O Si O O O O Si O O Si O Si O Si O O O Si Si Hf O O Hf Hf O O O O Hf O O O O O Hf O Hf O O O O Hf O O Hf O Hf O Hf O O O O O O Hf O O O O Hf Hf Hf O Hf O O Hf O O O Hf O Hf O O O Hf Hf O O Hf O Hf O O O Hf O Hf O O O O O O Al Y O O O Al Y Al O O Al Al O Al O", "tags": "00101010110110110010100000011110010101010110100010100010111100111010101121212222121221211112112121121212221122221211212211212212212211211112121111111111111111111111", "positions_angstrom": [[5.346, 7.885, 5.734], [6.791, 5.822, 6.135], [9.065, 9.361, 9.952], [0.037, 2.566, 6.95], [8.296, 7.209, 11.488], [3.437, 4.273, 8.369], [6.931, 5.804, 13.188], [1.665, 0.792, 5.982], [4.446, 7.627, 11.728], [6.996, 0.978, 13.236], [1.586, 2.216, 6.744], [7.461, 5.01, 10.388], [0.294, 8.236, 11.654], [2.336, 8.826, 7.48], [7.58, 9.946, 9.463], [1.679, 3.627, 10.011], [7.77, 0.373, 6.583], [4.191, 5.452, 6.11], [7.589, 1.407, 15.632], [1.474, 7.513, 7.957], [7.995, 4.023, 15.895], [8.383, 5.905, 6.404], [7.542, 0.557, 8.178], [5.347, 9.317, 7.93], [9.937, 8.491, 6.194], [5.214, 8.133, 9.045], [2.143, 9.734, 6.119], [0.027, 3.614, 12.136], [8.776, 9.572, 12.586], [4.299, 8.491, 10.312], [0.188, 2.029, 12.376], [5.153, 6.782, 8.13], [8.458, 3.424, 8.269], [3.334, 3.439, 12.607], [2.932, 2.97, 9.184], [3.813, 0.852, 12.779], [5.375, 6.476, 6.533], [9.296, 1.428, 11.799], [8.534, 5.994, 8.029], [2.846, 7.483, 11.991], [9.028, 3.075, 6.771], [5.592, 2.919, 14.46], [9.965, 4.879, 9.829], [8.937, 9.77, 6.284], [6.782, 8.511, 9.517], [9.098, 7.178, 5.657], [3.725, 9.862, 5.678], [1.899, 6.135, 7.177], [7.139, 0.325, 10.764], [8.52, 4.809, 9.14], [9.216, 8.531, 11.353], [2.922, 4.879, 6.938], [5.168, 9.394, 6.302], [10.449, 7.977, 7.649], [8.012, 0.498, 12.112], [0.84, 8.941, 5.415], [5.53, 6.518, 11.114], [1.565, 1.524, 11.687], [1.914, 7.324, 16.203], [7.989, 2.627, 16.601], [6.382, 10.398, 5.869], [2.355, 1.893, 8.13], [1.502, 7.243, 11.145], [3.775, 2.192, 10.327], [6.287, 1.474, 14.607], [8.192, 1.866, 6.075], [3.158, 2.007, 11.862], [2.261, 3.598, 6.146], [1.686, 7.345, 9.544], [8.988, 4.465, 5.92], [0.599, 4.433, 10.863], [7.062, 6.109, 11.565], [3.967, 2.401, 23.16], [1.218, 5.927, 18.171], [2.678, 4.154, 23.53], [5.651, 7.7, 17.661], [1.301, 4.153, 22.06], [0.179, 9.403, 21.763], [7.959, 5.896, 21.569], [7.954, 9.398, 21.569], [4.301, 2.402, 17.961], [3.964, 9.401, 23.16], [6.521, 5.877, 18.085], [5.432, 5.902, 21.762], [5.118, 7.651, 23.581], [6.747, 4.061, 19.921], [2.705, 9.401, 21.577], [5.355, 4.158, 18.359], [9.881, 7.922, 15.608], [0.272, 4.167, 18.017], [5.159, 0.5, 15.27], [7.923, 7.65, 23.521], [9.527, 9.478, 17.812], [9.29, 5.924, 17.462], [1.301, 7.654, 22.062], [9.258, 4.163, 19.457], [2.673, 0.651, 23.531], [2.908, 9.316, 19.452], [1.72, 7.689, 19.993], [3.969, 5.901, 23.158], [9.367, 7.594, 19.384], [6.552, 4.152, 22.055], [6.747, 0.737, 19.817], [10.364, 7.654, 23.585], [5.12, 4.152, 23.582], [2.675, 7.654, 23.533], [4.082, 0.586, 19.735], [1.549, 4.126, 19.9], [9.212, 9.401, 23.152], [2.709, 5.905, 21.576], [0.182, 2.403, 21.764], [5.428, 9.403, 21.765], [4.048, 4.2, 19.812], [9.214, 2.402, 23.153], [5.38, 0.649, 18.222], [0.266, 0.565, 18.211], [5.115, 0.652, 23.584], [2.863, 2.401, 19.491], [7.922, 0.654, 23.518], [10.362, 0.652, 23.582], [0.089, 7.623, 17.518], [6.641, 6.946, 15.677], [7.925, 4.154, 23.53], [6.874, 7.687, 19.876], [6.545, 0.653, 22.052], [7.956, 2.41, 21.569], [8.183, 9.334, 19.395], [0.184, 5.904, 21.769], [10.366, 4.15, 23.584], [1.565, 0.538, 19.867], [1.299, 0.653, 22.06], [9.214, 5.9, 23.155], [1.39, 2.386, 18.107], [0.496, 0.806, 16.205], [6.548, 7.653, 22.052], [3.829, 5.364, 17.539], [2.774, 5.929, 19.448], [6.691, 9.423, 17.915], [4.316, 7.715, 16.114], [2.707, 2.399, 21.578], [8.137, 5.973, 19.381], [5.429, 2.403, 21.764], [8.15, 2.407, 19.519], [9.294, 0.707, 19.668], [0.283, 1.617, 13.94], [1.592, 9.309, 17.8], [9.255, 2.313, 17.613], [4.158, 5.367, 14.719], [4.06, 9.711, 17.616], [3.99, 3.592, 14.214], [0.206, 9.811, 14.721], [0.571, 3.878, 16.038], [5.034, 7.878, 13.199], [2.868, 2.316, 15.032], [2.905, 8.873, 16.419], [8.52, 6.015, 15.361], [1.099, 2.327, 15.437], [6.803, 2.534, 17.814], [1.131, 5.758, 11.57], [3.565, 0.677, 14.501], [3.314, 6.227, 16.08], [2.467, 9.875, 15.009], [5.606, 6.597, 14.275], [4.113, 7.569, 19.073]]}, "structure_after_r2SCAN": {"cell_angstrom": [10.5, 10.5, 29.0], "elements": "O O O O O O O O Si O Si O O O Si O Si O O Si O Si O O Si Si Si O O O Si O O O Si O Si O O O Si O O O O O O O O Si Si Si Si O Si O O O O Si O O Si O Si O Si O O O Si Si Hf O O Hf Hf O O O O Hf O O O O O Hf O Hf O O O O Hf O O Hf O Hf O Hf O O O O O O Hf O O O O Hf Hf Hf O Hf O O Hf O O O Hf O Hf O O O Hf Hf O O Hf O Hf O O O Hf O Hf O O O O O O Al Y O O O Al Y Al O O Al Al O Al O", "tags": "00101010110110110010100000011110010101010110100010100010111100111010101121212222121221211112112121121212221122221211212211212212212211211112121111111111111111111111", "positions_angstrom": [[5.346, 7.885, 5.734], [6.791, 5.822, 6.135], [9.086, 9.306, 9.877], [0.037, 2.566, 6.95], [8.321, 7.172, 11.44], [3.437, 4.273, 8.369], [6.892, 5.787, 13.095], [1.665, 0.792, 5.982], [4.458, 7.655, 11.674], [7.029, 1.052, 12.993], [1.586, 2.216, 6.744], [7.44, 4.993, 10.352], [0.31, 8.237, 11.663], [2.336, 8.826, 7.48], [7.59, 9.884, 9.391], [1.712, 3.661, 10.008], [7.77, 0.373, 6.583], [4.191, 5.452, 6.11], [7.722, 1.163, 15.357], [1.474, 7.513, 7.957], [8.229, 3.788, 15.448], [8.383, 5.905, 6.404], [7.542, 0.557, 8.178], [5.347, 9.317, 7.93], [9.937, 8.491, 6.194], [5.214, 8.133, 9.045], [2.143, 9.734, 6.119], [0.083, 3.49, 12.067], [8.793, 9.561, 12.499], [4.301, 8.554, 10.294], [0.261, 1.888, 12.148], [5.153, 6.782, 8.13], [8.458, 3.424, 8.269], [3.348, 3.252, 12.475], [2.932, 2.97, 9.184], [3.884, 0.653, 12.54], [5.375, 6.476, 6.533], [9.362, 1.343, 11.529], [8.534, 5.994, 8.029], [2.868, 7.431, 11.949], [9.028, 3.075, 6.771], [5.651, 2.772, 14.406], [9.962, 4.872, 9.836], [8.937, 9.77, 6.284], [6.808, 8.446, 9.46], [9.098, 7.178, 5.657], [3.725, 9.862, 5.678], [1.899, 6.135, 7.177], [7.124, 0.244, 10.672], [8.52, 4.809, 9.14], [9.224, 8.499, 11.287], [2.922, 4.879, 6.938], [5.168, 9.394, 6.302], [10.449, 7.977, 7.649], [8.064, 0.48, 11.949], [0.84, 8.941, 5.415], [5.521, 6.55, 11.018], [1.623, 1.401, 11.418], [2.008, 7.081, 15.869], [8.171, 2.437, 16.232], [6.382, 10.398, 5.869], [2.355, 1.893, 8.13], [1.5, 7.207, 11.143], [3.856, 2.144, 10.206], [6.372, 1.339, 14.426], [8.192, 1.866, 6.075], [3.213, 1.846, 11.695], [2.261, 3.598, 6.146], [1.666, 7.306, 9.544], [8.988, 4.465, 5.92], [0.603, 4.417, 10.857], [7.038, 6.107, 11.498], [4.107, 2.12, 22.751], [1.316, 5.658, 17.802], [2.818, 3.874, 23.121], [5.835, 7.488, 17.338], [1.441, 3.872, 21.651], [0.319, 9.123, 21.355], [8.099, 5.616, 21.161], [8.093, 9.118, 21.16], [4.462, 2.12, 17.575], [4.104, 9.12, 22.752], [6.608, 5.589, 17.709], [5.572, 5.622, 21.353], [5.258, 7.371, 23.172], [6.879, 3.793, 19.538], [2.845, 9.121, 21.169], [5.471, 3.89, 17.988], [10.0, 7.666, 15.222], [0.417, 3.88, 17.652], [5.282, 0.299, 15.053], [8.063, 7.369, 23.113], [9.703, 9.186, 17.452], [9.383, 5.695, 17.074], [1.44, 7.374, 21.653], [9.385, 3.913, 19.068], [2.812, 0.371, 23.123], [3.064, 9.009, 19.061], [1.835, 7.415, 19.59], [4.109, 5.62, 22.749], [9.472, 7.317, 19.023], [6.692, 3.872, 21.646], [6.874, 0.501, 19.398], [10.504, 7.373, 23.176], [5.26, 3.871, 23.174], [2.815, 7.374, 23.124], [4.223, 0.282, 19.288], [1.676, 3.825, 19.484], [9.352, 9.12, 22.744], [2.849, 5.624, 21.168], [0.322, 2.123, 21.355], [5.568, 9.123, 21.356], [4.18, 3.906, 19.455], [9.354, 2.122, 22.745], [5.532, 0.37, 17.784], [0.425, 0.278, 17.851], [5.255, 0.372, 23.176], [3.023, 2.108, 19.086], [8.062, 0.374, 23.109], [10.502, 0.372, 23.173], [0.198, 7.338, 17.141], [6.793, 6.907, 15.497], [8.065, 3.874, 23.122], [6.967, 7.439, 19.424], [6.685, 0.373, 21.644], [8.096, 2.13, 21.161], [8.341, 9.08, 19.002], [0.324, 5.624, 21.36], [10.506, 3.87, 23.175], [1.715, 0.268, 19.489], [1.439, 0.372, 21.651], [9.354, 5.62, 22.747], [1.556, 2.09, 17.694], [0.601, 0.505, 15.858], [6.688, 7.372, 21.643], [3.867, 5.022, 17.193], [2.89, 5.639, 19.06], [6.885, 9.205, 17.518], [4.432, 7.353, 15.713], [2.847, 2.119, 21.169], [8.256, 5.69, 18.968], [5.569, 2.123, 21.356], [8.279, 2.151, 19.123], [9.43, 0.448, 19.27], [0.384, 1.376, 13.667], [1.776, 9.064, 17.424], [9.426, 2.092, 17.239], [4.202, 5.162, 14.43], [4.282, 9.329, 17.219], [4.058, 3.394, 14.045], [0.317, 9.534, 14.349], [0.762, 3.64, 15.689], [5.088, 7.93, 13.11], [2.984, 2.034, 14.811], [3.044, 8.579, 16.049], [8.572, 5.856, 14.979], [1.22, 2.047, 15.165], [6.974, 2.371, 17.42], [1.061, 5.75, 11.618], [3.685, 0.435, 14.257], [3.329, 5.919, 15.782], [2.607, 9.604, 14.674], [5.55, 6.628, 14.234], [4.216, 7.252, 18.686]]}, "run_times": ["melt and quench of 2 cells with the learned potential PET-MAD, 64 runs (164 atoms): 2,008 to 5,995 s each on 4 vCPUs (AMD EPYC, Intel Xeon).", "r²SCAN relaxation, 128 runs (164 atoms): 88 to 833 s each on 16 vCPUs (AMD EPYC, Intel Xeon).", "HSE06 single point, 4 runs (164 atoms): 411 to 614 s each on 16 vCPUs (AMD EPYC)."]}